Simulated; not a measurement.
{"formula": "In8As7P", "space_group": "F-43m", "property": "point defect", "of": {"defect": "Sn on In's site", "site": ["In", "16e", 0.1251, 0.1251, 0.1251]}, "method": {"name": "HSE06 supercell at one k-point, with the atoms held where r²SCAN+rVV10 left them after a search in PBEsol, and corrected for its size", "program": "VASP 6.6.1, with our DFT code for the band gap and the permittivities, and pydefect 0.10.1 for the correction", "known_error": "Twenty donors' levels were 0.13 eV from measured ones on average, but the eight deeper than 0.1 eV were 0.3 off and the worst 1.2."}, "notes": ["A shallow level's depth isn't the hybrid's own, since the model takes its mass and permittivity from the study in r²SCAN."], "caution": "Some of these results are doubtful; see the notes after them.", "structure": {"cell": {"a": 12.114}, "sites": [["In", "16e", 0.1251, 0.1251, 0.1251], ["In", "16e", 0.6228, 0.6228, 0.6228], ["As", "4a", 0, 0, 0], ["As", "24g", 0.5004, 0.25, 0.25], ["P", "4b", 0.5, 0.5, 0.5]], "relaxed_in": "r²SCAN+rVV10", "starting_structure": "an ordered model of a disordered alloy, made by putting other elements into a structure from the Materials Project or the Crystallography Open Database and relaxing it with the learned potential PET-OMat"}, "values": {"host_band_gap_eV": 0.53, "stable_charges": [1, 0], "further_charges_may_be_stable": true, "transition_levels": [{"charges": "+1/0", "above_valence_band_eV": 0.53, "below_conduction_band_eV": 0.0, "kind": "shallow donor"}]}, "ground_state": {"method": "r²SCAN+rVV10", "program": "our DFT code", "energy_above_hull_meV_per_atom": 2, "magnetic_order": "none"}, "notes_on_the_results": {"notes": ["Charges from +1 to −1 were calculated, in a supercell of 64 atoms whose images lie 12.1 Å apart. There, at one mean-value k-point, away from Γ, VASP relaxed nine defect structures with PBEsol, and then, with r²SCAN+rVV10, the best at each charge that the defect held. A relaxation stops, often at its first step in the second functional, once it is predicted to gain under 4 meV more in the first or 8 meV in the second, and that gain is counted. One that runs out of steps may have up to 50 meV left. The size correction (after Kumagai and Oba) uses a static permittivity of 14.5, from our DFT code's perturbation theory with r²SCAN. That functional gives this crystal a direct gap of only 0.26 eV, so the permittivity is a rough one, from a coarse k-mesh that avoids the points of high symmetry. Of two sites it is on the one that is lowest at a charge of +1, by 0.08 eV in PBEsol. Its other charges were started only there, and on another site its levels may differ.", "VASP then ran HSE06 on two of the defect's structures and on the perfect cell, with the atoms held. Those are the states that were stable in r²SCAN or might become so, and the hybrid hasn't tested any other charge. The valence-band top is the perfect cell's highest level, moved by r²SCAN's step from its k-point to the true top, and the gap of 0.5 eV is HSE06's by our DFT code.", "As the Fermi level rises through the gap, the defect's charge goes from +1 to 0. (+1/0) is shallow: no deeper state of its electron was found, and a hydrogen-like model with a calculated band mass of 0.051 free-electron masses binds it by under 0.01 eV. No negative state was found to be stable in the gap.", "Counting from the valence-band top, the study from r²SCAN+rVV10's energies, in the same gap, has (+1/0) shallow, under 0.01 eV from the conduction-band bottom by a hydrogen-like model.", "At a charge of +1, it has 4 As at 2.62 Å, where In had 4 As at 2.62 Å.", "In HSE06 some of the charge is in a band at a charge of 0, so that state is left out.", "These further numbers aren't settled. A state at a charge of 0 isn't counted, since some of the charge is in a band. If it is counted, then by HSE06's own states, at +1 and 0, (+1/0) lies 0.89 eV inside the conduction band. The energy of so spread an electron depends on the cell. At its one k-point, the perfect crystal's lowest empty level lies 1.19 eV above the conduction-band bottom, and the electron gains up to 0.07 eV by exchange with itself.", "A DX centre isn't ruled out, since the search has missed that deep state of charge −1 in other such donors. With so narrow a gap in r²SCAN the bands are far from parabolic, so the band mass is rough, and so is a shallow level's depth. Only the nearest neighbours are listed, so longer bonds may be left out.", "The remaining notes are on the crystal's structure and ground state.", "In r²SCAN+rVV10, a gap as narrow as this crystal's is often half the real one, or less."]}, "run_times": {"this_property": ["Our DFT code, r²SCAN single point, 2 runs (16 atoms): 9 s (3×3×3 k-mesh) and 18 s (5×5×5 k-mesh) on 4 vCPUs (AMD EPYC).", "Our DFT code, r²SCAN single point with band energies (16 atoms, 4×4×4 k-mesh, bands at 32 k-points): 14 s on 16 vCPUs (AMD EPYC).", "Our DFT code, r²SCAN single point with band energies, 3 runs (16 atoms, 4×4×4 k-mesh): from 13 s (bands at 2 k-points) to 17 s (bands at 4 k-points) on 4 vCPUs (AMD EPYC), summing to 45 s.", "Our DFT code, HSE06 single point (16 atoms, 4×4×4 k-mesh): 1.7 min on 16 vCPUs (AMD EPYC).", "Our DFT code, HSE06 single point with band energies (16 atoms, 4×4×4 k-mesh, bands at 2 k-points): 2.8 min on 16 vCPUs (AMD EPYC).", "Our DFT code, r²SCAN DFPT permittivity and Born charges with their ground state (16 atoms, 3×3×3 k-mesh): 91 s on 16 vCPUs (AMD EPYC).", "Our DFT code, r²SCAN DFPT Γ-point phonons with their ground state (16 atoms, 3×3×3 k-mesh): 12 min on 16 vCPUs (AMD EPYC).", "pydefect, finite-size charge corrections, 9 runs: 2 to 3 s each on 4 vCPUs (Intel Xeon), summing to 20 s.", "Its runs, timed or not, include those on the perfect crystal, and the semilocal search for the defect's structures."]}}